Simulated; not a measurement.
{"step": "Si• + HF → Si–F + H", "site": "a dangling bond on Si, backed by two N and one O", "place": "3.4 Å into the amorphous Si₂N₂O from interface 2, Si(001) under Si₂N₂O", "stack": "Si₂N₂O on Si(001)", "series": ["a molecule that passivates one dangling bond and frees an H atom (at H176, a dangling bond on Si, backed by two N and one O) in a stack of Si₂N₂O on Si(001), by the molecule", "the step X• + HF → X–F + H (X is the site's own atom), at the dangling bonds in a stack of Si₂N₂O on Si(001)"], "model": "The clean cell has 244 atoms and is 11.5 × 11.5 Å in the plane. It repeats 18 Å of Si and 10 Å of amorphous Si₂N₂O, with no vacuum. In the plane the Si has r²SCAN's lattice constant (a = 5.444 Å). The film is one small, fully bonded network of about 2.9 g/cm³, which stands in for the glass. The channel's atoms with one, two and three bonds to O or N number 2, 6 and 1 at interface 1, and 2, 6 and 1 at interface 2. The cell is one of 48 networks that were annealed by switching bonds under a model of springs, with eight H atoms on chosen sorts of site. The learned potential PET-MAD relaxed the lowest, and r²SCAN chose among eight for a low energy, a clean gap, a small field in the channel and a usual density. The first choice broke bonds as it aged, and this is a later one. The cell was aged until 47 anneals and pushes with PET-MAD proposed nothing that r²SCAN put 0.01 eV lower. r²SCAN then relaxed its atoms and its period. A real interface has many local structures, and this is only one.", "method": "Plane-wave PAW DFT in our DFT code, with waves that fade out about a cutoff of 510 eV and end at 561, the one k-point (¼, ¼, ¼) and 0.01 eV of Gaussian smearing. A model of springs sketched routes for this step, with its possible partners and the sides from which they meet. A learned potential followed those, and proposed 3 routes. The meta-GGA r²SCAN took a single point at each one's top, and relaxed the ends of each, with all atoms free in a fixed lattice. It ran a climbing-image nudged elastic band of five inner images on 2 of them, and the one with about the lowest top is given, with a preference for the named bonds and for low ends. The screened hybrid HSE06 then relaxed that route's ends and band again. The values in the double range-separated hybrid HISS and the long-range corrected hybrid LC-ωPBE are single points on HSE06's structures. The values in r²SCAN+rVV10 and the GGA RPBE are single points on r²SCAN's structures. The periodic images of each stage's fitted dipole are removed by this study's own model of layered dielectrics. Every functional's start, top and end were solved with a search for lower electronic states. This is one step at one site of one model, and another mechanism can be lower. The energies have no vibrations, tunnelling or temperature.", "known_errors": "Against 10 measured activation energies of H₂'s reaction with dangling bonds and of the H's loss, with zero-point terms, HSE06 was 0.35 eV off on average (16% of their size). That missed our marks, but beat predicting no change between like cases. The others' mean misses were: HISS 0.36 eV (17%), r²SCAN 0.39 eV (18%). At the Si and Ge of a channel, its barriers counted from H₂ in the gas were on average 0.33 eV too low (21%), and its energies to free an H atom 0.48 eV too high (18%). Some of the measured barriers count from H₂ dissolved in the oxide, which could move that first error by 0.1 eV (6%) either way. Those are all in Si, SiGe, SiC or SiO₂, and no other material's, passivant's or step's energy was checked. In 162 cases drawn at random, a wider search from another seed found a top over 0.1 eV lower in r²SCAN for 11, by up to 1.05 eV (65% of its barrier). In 124 cases, VASP's r²SCAN barrier on the same structures differed by 0.01 eV on average (0.9%). A site alone was relaxed once from the clean stack's structure, with no search for lower forms. ", "notes": ["In HSE06 and r²SCAN the H that is given off ends bonded to Si10, and not as a free atom.", "In HSE06 and r²SCAN the program warned that an end may lie above its minimum, which would make the barrier from it too low.", "In HSE06 the path passes a well of at least 0.96 eV, so it is more than one step, and only one of its tops was climbed.", "In HSE06 the path dips at least 0.32 eV under its start on that side of the top, so the barrier from that dip is higher.", "In r²SCAN the path from the start has to climb at least 1.47 eV out of a well past the top, which is more than its barrier. So no rate is given that way.", "In r²SCAN the path passes a well of at least 1.47 eV, so it is more than one step, and only one of its tops was climbed.", "In r²SCAN another route's start, with the reactants placed otherwise, lies 0.18 eV under this one's, so the barrier from there is that much higher."], "conventions": "The reaction energy is the end's less the start's. Each is this route's own local minimum, with the reactants or the products side by side, and their lowest form can lie well under it. Atoms keep their numbers in the clean stack, but for added ones and the site's own H, which follow those, and z runs across the layers. Each near atom is given in one periodic image, so a bond may cross the cell's edge. An IAO charge is an atom's charge in our DFT code's intrinsic atomic orbitals.", "bonds_in_HSE06": {"broken": ["Si10–Si19", "F245–H246"], "formed": ["Si10–H246", "Si175–F245"]}, "barrier_eV": {"HSE06": 1.16, "HISS": 1.34, "LC-ωPBE": 1.41, "r²SCAN": 0.93, "r²SCAN+rVV10": 0.93, "RPBE": 0.79}, "reverse_barrier_eV": {"HSE06": 2.25, "HISS": 2.56, "LC-ωPBE": 2.5, "r²SCAN": 2.1, "r²SCAN+rVV10": 2.08, "RPBE": 1.74}, "reaction_energy_eV": {"HSE06": -1.09, "HISS": -1.22, "LC-ωPBE": -1.1, "r²SCAN": -1.18, "r²SCAN+rVV10": -1.15, "RPBE": -0.95}, "eV over the neutral dangling bond alone and HF in the gas": {"start": {"HSE06": 0.36, "HISS": 0.3, "LC-ωPBE": 0.32, "r²SCAN": 0.14, "r²SCAN+rVV10": -0.05, "RPBE": 0.83}, "top": {"HSE06": 1.53, "HISS": 1.64, "LC-ωPBE": 1.72, "r²SCAN": 1.06, "r²SCAN+rVV10": 0.88, "RPBE": 1.62}, "end": {"HSE06": -0.73, "HISS": -0.92, "LC-ωPBE": -0.78, "r²SCAN": -1.04, "r²SCAN+rVV10": -1.2, "RPBE": -0.12}}, "eV over the neutral passivated site alone and a free H atom": {"start": {"HSE06": 0.26, "HISS": 0.39, "LC-ωPBE": 0.34, "r²SCAN": 0.15, "r²SCAN+rVV10": 0.06, "RPBE": 0.17}, "top": {"HSE06": 1.42, "HISS": 1.73, "LC-ωPBE": 1.75, "r²SCAN": 1.07, "r²SCAN+rVV10": 0.99, "RPBE": 0.96}, "end": {"HSE06": -0.83, "HISS": -0.83, "LC-ωPBE": -0.76, "r²SCAN": -1.03, "r²SCAN+rVV10": -1.09, "RPBE": -0.78}}, "reaction_energy_between_the_separated_parts_eV": {"HSE06": 0.1, "HISS": -0.09, "LC-ωPBE": -0.02, "r²SCAN": -0.01, "r²SCAN+rVV10": -0.11, "RPBE": 0.67}, "agreement_of_the_functionals": {"spread_of_the_barrier": "0.62 eV, or 53% of HSE06's barrier", "all_give_the_reaction_energy_one_sign": true}, "paths": {"HSE06": {"distance_along_it_angstrom": [0.0, 2.39, 3.97, 5.65, 8.09, 9.58, 12.49], "uncorrected_energy_eV": [0.0, -0.32, 1.16, -0.52, 0.44, 0.26, -1.09], "lengths_angstrom": {"Si10–Si19": [2.39, 2.39, 2.39, 2.39, 2.4, 2.4, 3.08], "Si10–H246": [3.72, 3.47, 4.23, 5.4, 5.61, 4.52, 1.52], "Si175–F245": [2.76, 3.26, 2.84, 2.76, 1.57, 1.57, 1.57], "F245–H246": [0.96, 0.95, 1.3, 2.34, 2.13, 2.24, 3.83]}}, "r²SCAN": {"distance_along_it_angstrom": [0.0, 1.88, 3.3, 4.72, 6.71, 9.44, 11.23], "uncorrected_energy_eV": [0.0, 0.12, 0.93, -0.87, 0.6, -0.03, -1.18], "lengths_angstrom": {"Si10–Si19": [2.4, 2.39, 2.4, 2.39, 2.4, 2.4, 2.94], "Si10–H246": [3.73, 3.31, 4.29, 5.35, 5.68, 3.39, 1.53], "Si175–F245": [2.73, 2.91, 2.75, 2.87, 1.62, 1.58, 1.58], "F245–H246": [0.97, 0.95, 1.28, 2.34, 2.09, 2.4, 3.83]}}}, "hydrogen's_vibrations_in_r²SCAN": {"moving_atoms_with_all_others_held": ["H246"], "harmonic_modes_per_cm": {"start": [778, 987, 3004], "top": ["1831i", 900, 1327], "end": [606, 624, 1918]}, "zero_point_energy_to_add_eV": {"barrier": {"H": -0.158, "D": -0.111}, "reverse_barrier": {"H": -0.057, "D": -0.04}, "reaction_energy": {"H": -0.1, "D": -0.071}}}, "rates": {"about": "Estimates as (kT/h) exp(−barrier/kT), with any zero-point term above, and with no entropy or tunnelling. They are for atoms that already lie as at that end, so the supply of a reactant isn't in them. A barrier under 0.15 eV has none, nor has a path with no top between its ends, or an end that is held or that lies over a dip. The isotope ratio is from the harmonic partition functions of the modes above. An error of 0.1 eV is a factor of 18 at 125 °C, and of 6 at 400 °C.", "reverse at 125 °C": {"log10_per_second": {"HSE06": -14.8, "HISS": -18.8, "LC-ωPBE": -18.0, "r²SCAN": -12.9, "r²SCAN+rVV10": -12.7, "RPBE": -8.4}, "spread_in_decades": 10.4, "rate_over_that_with_D_for_every_moving_H": 1.9}, "reverse at 400 °C": {"log10_per_second": {"HSE06": -3.3, "HISS": -5.6, "LC-ωPBE": -5.1, "r²SCAN": -2.1, "r²SCAN+rVV10": -2.0, "RPBE": 0.5}, "spread_in_decades": 6.1, "rate_over_that_with_D_for_every_moving_H": 1.6}}, "electrons_in_HSE06": {"gap of Si, eV": 1.13, "start": {"iao_charges": {"F245": -0.49, "H246": 0.44, "Si175": 1.22}, "hirshfeld_spins": {"Si175": 0.58}, "localised orbitals over the valence edge of Si": [{"eV": -0.28, "spin": "up", "filling": 1.0, "largest_shares": {"Si175": 0.52, "N160": 0.08}}]}, "top": {"iao_charges": {"F245": -0.49, "H246": 0.17, "Si175": 1.3}, "hirshfeld_spins": {"Si175": 0.22, "F245": 0.13, "H246": 0.11, "Si13": 0.06}, "localised orbitals over the valence edge of Si": [{"eV": 0.13, "spin": "down", "filling": 0.0, "largest_shares": {"H246": 0.2, "Si175": 0.14, "F245": 0.1, "Si10": 0.06}}]}, "end": {"iao_charges": {"F245": -0.53, "H246": -0.08, "Si175": 1.72}, "hirshfeld_spins": {"Si19": 0.4, "Si10": 0.07}, "localised orbitals over the valence edge of Si": [{"eV": 0.88, "spin": "down", "filling": 0.0, "largest_shares": {"Si19": 0.33, "Si10": 0.07, "H246": 0.06}}]}}, "ends_in_HSE06": {"start": [{"atom": "F245", "bonds_angstrom": {"H246": 0.96}}, {"atom": "H246", "bonds_angstrom": {"F245": 0.96}}, {"atom": "Si175", "bonds_angstrom": {"O232": 1.668, "N151": 1.725, "N160": 1.763}, "bond_angles_degrees": [104.2, 115.2, 116.0]}], "end": [{"atom": "F245", "bonds_angstrom": {"Si175": 1.575}}, {"atom": "H246", "bonds_angstrom": {"Si10": 1.518}}, {"atom": "Si175", "bonds_angstrom": {"F245": 1.575, "O232": 1.659, "N151": 1.687, "N160": 1.739}, "bond_angles_degrees": [92.2, 105.2, 107.0, 110.6, 119.1, 121.1]}]}, "near_atoms_in_HSE06_angstrom": {"start": {"H246": [-1.52, -0.57, 0.87], "F245": [-0.62, -0.52, 1.2], "Si175": [0.47, -1.06, -1.27], "O243": [-1.07, 1.72, -0.47], "O232": [1.7, -1.12, -0.15], "N160": [-0.8, -2.27, -1.05], "Si214": [-2.22, 1.62, 0.63], "O242": [-2.82, 0.05, 0.38], "O222": [-0.56, 0.92, -3.04], "O229": [0.76, 2.09, 1.89], "Si193": [-0.82, 2.15, -2.02], "Si4": [-0.34, 1.63, 3.03], "N144": [0.37, -2.94, 1.49], "N151": [0.94, -1.24, -2.93], "Si198": [1.88, -2.5, 0.72], "N154": [-1.96, 1.61, 2.31], "Si192": [-0.11, -3.52, -0.07], "Si186": [0.78, 0.28, -3.62], "Si2": [-0.32, -2.51, 3.05], "O228": [1.96, 1.25, -3.19], "N162": [1.58, -3.64, -0.55], "Si181": [-4.02, -0.42, -0.65], "Si10": [0.18, -0.45, 4.18], "O233": [3.8, 1.22, 1.54], "H120": [-3.18, -2.31, 1.75], "O225": [3.07, -2.39, 1.78], "Si22": [2.19, -0.47, 5.52], "Si19": [-1.61, -0.49, 5.77]}, "top, those over 0.1 Å from the start": {"H246": [0.0, 0.0, 0.0], "F245": [-0.11, 0.05, 1.3], "O232": [1.86, -1.22, -0.23], "O222": [-0.53, 0.85, -2.87], "O229": [0.84, 2.21, 1.92], "Si4": [-0.3, 1.45, 2.83], "N144": [0.35, -2.84, 1.47]}, "end, those over 0.1 Å from the start": {"H246": [1.64, -0.38, 2.68], "F245": [0.34, 0.25, -0.87], "Si175": [0.67, -1.23, -1.28], "O243": [-1.17, 1.96, -0.47], "O232": [1.94, -1.32, -0.23], "O229": [0.7, 2.17, 1.84], "N144": [0.35, -2.84, 1.46], "Si198": [1.93, -2.63, 0.74], "N162": [1.53, -3.75, -0.53], "Si10": [0.58, -0.42, 3.77], "O225": [3.07, -2.61, 1.83], "Si19": [-1.69, -0.5, 5.85]}}, "other_routes_in_r²SCAN": ["Its top lies 0.42 eV over the given one's."], "run_times": ["r²SCAN relaxation in our DFT code (244 atoms): 43 s on 16 vCPUs (AMD EPYC).", "r²SCAN single point with a search for lower states in our DFT code, 6 runs (243 to 245 atoms): 87 to 338 s each on 16 vCPUs (AMD EPYC, Intel Xeon).", "sketches of the reaction's routes from a model of springs: 5 s on 2 vCPUs (AMD EPYC).", "searches for saddles and their ends with a learned potential, and not DFT (245 atoms): 111 s on one shared H100.", "r²SCAN single point in our DFT code, 3 runs (245 atoms): 71 to 280 s each on 16 vCPUs (AMD EPYC, Intel Xeon).", "r²SCAN relaxation of a reaction's end in our DFT code, 8 runs (243 to 245 atoms): 59 to 570 s each on 16 vCPUs (AMD EPYC, AMD EPYC 9755, Intel Xeon, Intel Xeon 6975P-C).", "r²SCAN elastic band in our DFT code, 2 runs (245 atoms): 3,759 to 7,965 s each on 16 vCPUs (AMD EPYC, Intel Xeon).", "HSE06 relaxation in our DFT code (244 atoms): 251 s on 16 vCPUs (AMD EPYC).", "HSE06 single point with a search for lower states in our DFT code (244 atoms): 364 s on 32 vCPUs (AMD EPYC).", "HSE06 relaxation of a reaction's end in our DFT code, 2 runs (245 atoms): 425 to 629 s each on 16 vCPUs (AMD EPYC, Intel Xeon).", "HSE06 elastic band in our DFT code (245 atoms): 25,045 s on 32 vCPUs (AMD EPYC).", "HSE06 single point with a search for lower states in our DFT code, 5 runs (243 to 245 atoms): 29 to 63 s each on one H100.", "HSE06 relaxation of a reaction's end in our DFT code, 2 runs (243 to 244 atoms): 22 s each on one H100.", "HISS single point with a search for lower states in our DFT code, 5 runs (243 to 245 atoms): 43 to 83 s each on one H100.", "HISS single point with a search for lower states in our DFT code (244 atoms): 365 s on 32 vCPUs (AMD EPYC).", "RPBE single point with a search for lower states in our DFT code, 6 runs (243 to 245 atoms): 56 to 237 s each on 16 vCPUs (AMD EPYC, AMD EPYC 9755, Intel Xeon).", "r²SCAN+rVV10 single point with a search for lower states in our DFT code, 6 runs (243 to 245 atoms): 89 to 863 s each on 16 vCPUs (AMD EPYC, Intel Xeon).", "LC-ωPBE single point with a search for lower states in our DFT code, 5 runs (243 to 245 atoms): 60 to 132 s each on one H100.", "LC-ωPBE single point with a search for lower states in our DFT code (244 atoms): 57 s on one H200.", "r²SCAN displacements of hydrogen in our DFT code, 3 runs (245 atoms): 326 to 378 s each on 16 vCPUs (AMD EPYC, Intel Xeon)."]}